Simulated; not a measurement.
{"formula": "Au6InSb", "space_group": "I4/mmm", "property": "relaxed structure and formation energy", "method": {"name": "r²SCAN", "program": "dft", "known_error": "On alloys and other crystals with few anions or none in our tests, it missed measured formation enthalpies by 0.05 eV per atom and volumes by 1.5% on average. Its competing phases and elements may have used any of our builds. Put on one zero, their energies agreed within 0.13 meV per atom in nine of ten, but about one magnetic run in fifty ended in another state."}, "notes": ["A learned potential took the relaxation's first steps, and DFT finished it. No distortion of lower symmetry was looked for, except any that an order of spins or orbitals brings, so the crystal may be unstable against one.", "The values with spin–orbit coupling rest on a further run, with no atom moved. All the others leave it out.", "The hull is built from a list of measured and predicted phases of these elements, in the same method. Most of those were relaxed by a learned potential and then loosely by DFT, which in a few left the potential's cell as it was.", "In our tests the cohesive energies of 22 transition metals missed by 0.4 eV per atom on average, and a compound carries its elements' errors in proportion.", "The states at the Fermi level are averaged over about 0.1 eV.", "A label such as Au1 counts that element's sites, in the structure's order.", "The formation energy is relative to fcc Au, tetragonal In and rhombohedral Sb.", "Our list of phases has no other structure of this formula, so none was compared."], "structure": {"cell": {"a": 5.237, "c": 11.275}, "sites": [["Au", "4e", 0, 0, 0.2455], ["Au", "8g", 0, 0.5, 0.1271], ["In", "2a", 0, 0, 0], ["Sb", "2b", 0, 0, 0.5]], "relaxed_in": "r²SCAN", "before_relaxation": {"source": "a calculated one from the Alexandria database", "space_group": "I4/mmm", "cell": {"a": 5.247, "c": 11.513}, "sites": [["Au", "4e", 0, 0, 0.2463], ["Au", "8g", 0, 0.5, 0.127], ["In", "2a", 0, 0, 0], ["Sb", "2b", 0, 0, 0.5]]}}, "values": {"formation_energy_eV_per_atom": -0.026, "energy_above_hull_meV_per_atom": 58, "cohesive_energy_eV_per_atom": 3.21, "band_gap_eV": 0.0, "states_at_fermi_level_per_eV_per_atom": 0.28, "unenhanced_sommerfeld_coefficient_mJ_per_K2_per_mol_of_atoms": 0.66, "density_g_per_cm3": 15.23, "volume_Å3_per_atom": 19.33, "magnetic_order": "none", "formation_energy_with_spin_orbit_eV_per_atom": -0.02, "band_gap_with_spin_orbit_eV": 0.0, "states_at_fermi_level_with_spin_orbit_per_eV_per_atom": 0.28, "dimensions_of_bonding": 3, "is_polar": false, "nearest_neighbours_Å": {"Au–Au": 2.77, "Au–In": 2.77, "Au–Sb": 2.87}, "neighbours": {"Au1": "1 In at 2.77 Å, 1 Sb at 2.87 Å and 8 Au (4 at 2.94 and 4 at 2.99 Å)", "Au2": "6 Au at 2.77 to 2.99 Å, 2 In at 2.99 Å and 2 Sb at 2.99 Å", "In": "10 Au (2 at 2.77 and 8 at 2.99 Å)", "Sb": "10 Au (2 at 2.87 and 8 at 2.99 Å)"}, "shortest_distances_of_other_pairs_Å": {"In–Sb": 3.7}, "lowest_mixture_of_other_formulas": [{"formula": "Au2InSb", "space_group": "P-6m2", "share_of_atoms": 0.5, "formation_energy_eV_per_atom": -0.167, "structure_is_by_analogy": true}, {"formula": "Au", "share_of_atoms": 0.5}], "energy_above_that_mixture_meV_per_atom": 58}, "notes_on_the_results": {"notes": ["The relaxed crystal is itself among the listed phases, one from Alexandria.", "No lower state came from starting with parallel spins."]}, "run_times": {"relaxation_and_ground_state": ["The learned potential PET-MAD, first guess at the structure, which DFT may not use (8 atoms): 13 s on 4 vCPUs (AMD EPYC).", "r²SCAN single point, 5 runs (8 atoms): from 6 s (200 k-points, light settings) to 11 s (200 k-points, spin-polarised, light settings) on 4 vCPUs (AMD EPYC), summing to 44 s.", "r²SCAN relaxation (8 atoms, 245 k-points, 5 steps): 16 s on 4 vCPUs (AMD EPYC).", "r²SCAN relaxation (8 atoms, 600 k-points, 4 steps): 7 s on 16 vCPUs (AMD EPYC).", "r²SCAN single point with band energies (8 atoms, 288 k-points, bands at 153 k-points): 24 s on 4 vCPUs (AMD EPYC).", "r²SCAN single point with density of states (8 atoms, 147 k-points, 1,176-point k-mesh for the density of states): 16 s on 4 vCPUs (AMD EPYC).", "r²SCAN+SOC single point with density of states (8 atoms, 147 k-points, 1,176-point k-mesh for the density of states): 20 s on 16 vCPUs (AMD EPYC).", "Together these used 15 vCPU-minutes."]}}